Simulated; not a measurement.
{"formula": "Ca2Pd4AgGa3", "space_group": "P-4m2", "property": "electric field gradients and quadrupole couplings", "method": {"name": "r²SCAN", "program": "our DFT code", "known_error": "In our tests on 74 crystals, 83 quadrupole couplings of various elements lay typically 10% from the measured ones, and within 25% four times in five, though small ones can be far off."}, "notes": ["The gradients are for atoms at rest. Vzz is the tensor's principal value of largest size. A coupling is the size of eQVzz/h, for the isotope's tabulated quadrupole moment Q (Stone, IAEA, INDC(NDS)-0833, 2021). A site's number counts its element's sites in the structure's order."], "caution": "Some of these results are doubtful; see the notes after them.", "values": {"sites": {"Ca": {"Vzz_1e21_V_per_m2": 1.45, "asymmetry": 0.28, "isotope": "43Ca", "quadrupole_coupling_size_MHz": 1.44, "highest_NQR_line_MHz": 0.305}, "Pd1": {"Vzz_1e21_V_per_m2": 4.09, "asymmetry": 0.0, "isotope": "105Pd", "quadrupole_coupling_size_MHz": 65.3, "highest_NQR_line_MHz": 19.6}, "Pd2": {"Vzz_1e21_V_per_m2": 3.85, "asymmetry": 0.0, "isotope": "105Pd", "quadrupole_coupling_size_MHz": 61.5, "highest_NQR_line_MHz": 18.4}, "Pd3": {"Vzz_1e21_V_per_m2": -5.57, "asymmetry": 0.03, "isotope": "105Pd", "quadrupole_coupling_size_MHz": 88.9, "highest_NQR_line_MHz": 26.7}, "Ag": {"Vzz_1e21_V_per_m2": 0.21, "asymmetry": 0.0}, "Ga1": {"Vzz_1e21_V_per_m2": -3.26, "asymmetry": 0.0, "Vzz_axis": "along c", "isotope": "69Ga", "quadrupole_coupling_size_MHz": 13.5, "highest_NQR_line_MHz": 6.74}, "Ga2": {"Vzz_1e21_V_per_m2": -6.74, "asymmetry": 0.03, "Vzz_axis": "along c (towards a neighbouring Pd)", "isotope": "69Ga", "quadrupole_coupling_size_MHz": 27.9, "highest_NQR_line_MHz": 13.9}}}, "structure": {"cell": {"a": 4.109, "c": 11.219}, "sites": [["Ca", "2g", 0, 0.5, 0.2554], ["Pd", "1a", 0, 0, 0], ["Pd", "1b", 0.5, 0.5, 0], ["Pd", "2g", 0, 0.5, 0.6533], ["Ag", "1c", 0.5, 0.5, 0.5], ["Ga", "1d", 0, 0, 0.5], ["Ga", "2g", 0, 0.5, 0.8713]], "relaxed_in": "r²SCAN", "starting_structure": "a calculated one from the Alexandria database"}, "ground_state": {"method": "r²SCAN", "program": "our DFT code", "energy_above_hull_meV_per_atom": 59, "magnetic_order": "none"}, "notes_on_the_results": {"notes": ["By Löwdin's projections, Ga1's p orbital along the axis of Vzz holds 0.83 electrons, and the two across it 0.76 each on average; Ga2's p orbital along the axis of Vzz holds 0.86 electrons, and the two across it 0.73 each on average. These counts move charge from anions to cations, so they compare only between sites with like neighbours, and to about 0.03 electron. In our tests an imbalance of under 0.2 electron followed the gradient poorly.", "The gradient at Pd1, Pd2 and Pd3 is what is left of large parts that cancel. In our repeats of gradients over 0.3 × 10²¹ V/m² that passed our other checks, our DFT code's and VASP's sizes differed by over a quarter at 3 of 36 sites of Pd and 12 of 55 of Pt.", "At Ca, Pd1, Pd2, Pd3 and Ag, a coarser mesh of k-points may change the gradient by up to a quarter, or by 0.04 × 10²¹ V/m² where it is small."]}, "run_times": {"this_property": ["Our DFT code, r²SCAN single point with electric field gradients (10 atoms, 1,960 k-points): 31 s on 16 vCPUs (AMD EPYC).", "Our DFT code, r²SCAN single point with electric field gradients (10 atoms, 968 k-points): 48 s on 4 vCPUs (AMD EPYC).", "Our DFT code, r²SCAN single point (10 atoms, 432 k-points): 44 s on 4 vCPUs (AMD EPYC).", "Together these used 14 vCPU-minutes."]}}